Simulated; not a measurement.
{"formula": "Rb2NbOF5", "space_group": "I4mm", "property": "Bader charges", "method": {"name": "r²SCAN, with Bader's analysis of the density", "program": "our DFT code", "known_error": "In our tests on over 100 crystals, our DFT code's and VASP's mean charges of an element differed by 0.01 e in the median, and by about 0.3 e at most, in perchlorates, where our DFT code's match a calculation with all the electrons."}, "notes": ["Sites are numbered by element in the order of the structure's list, and are given only where an element's atoms differ by 0.05 e or more.", "A Bader charge is not an oxidation state: in a salt it's usually smaller, and in an alloy it also counts how the atoms share the space.", "Our own script averages the atoms' charges, and gives any maximum of the density on a bond between two like atoms of a non-metal or metalloid to those atoms.", "The remaining notes are on the crystal's structure and ground state.", "In a wide-gap oxide of Ti, V, Nb, Ta, Mo or W, the gap in r²SCAN is typically 0 to 15% below the measured edge of absorption, by our tests."], "structure": {"cell": {"a": 5.991, "c": 9.407}, "sites": [["Rb", "4b", 0, 0.5, 0], ["Nb", "2a", 0, 0, 0.2525], ["O", "2a", 0, 0, 0.4395], ["F", "2a", 0, 0, 0.0301], ["F", "8c", 0.2286, 0.2286, 0.2292]], "relaxed_in": "r²SCAN", "starting_structure": "a calculated one from the Alexandria database"}, "values": {"mean_charges_e": {"Rb": 0.92, "Nb": 2.97, "O": -1.08, "F": -0.75}, "charges_of_unlike_sites_e": {"F1": -0.81, "F2": -0.73}, "mean_basin_volumes_Å3": {"Rb": 26.4, "Nb": 8.8, "O": 18.5, "F": 17.0}}, "ground_state": {"method": "r²SCAN", "program": "our DFT code", "energy_above_hull_meV_per_atom": 30, "magnetic_order": "none"}, "notes_on_the_results": {"notes": ["The basins leave out 2% of the cell, where the density is under 0.001 electrons per bohr³."]}, "run_times": {"this_property": ["Our DFT code, r²SCAN single point with Bader charges (9 atoms, 245 k-points): 16 s on 4 vCPUs (Intel Xeon)."]}}